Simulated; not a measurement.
{"formula": "Mn3O4", "space_group": "I4_1/amd", "property": "dielectric response", "method": {"name": "r²SCAN+U (U = 1.7 eV on Mn) finite displacements for the vibrations and the Born charges, by forces and Berry phases, and HSE06 perturbation theory for the electronic permittivity, at 0 K, in its magnetic order and averaged over that order's domains", "program": "dft", "known_error": "In our tests of this method on magnetic insulators in which HSE06 gave a value, most of them with a U, the electronic permittivity was typically 5% from the measured one (12 crystals, whose mean errors reached 10%), and the static one typically 7% (15, many measured at room temperature, whose mean errors reached 21%)."}, "notes": ["Perturbation theory here doesn't take r²SCAN with spin, so the electronic permittivity is HSE06's, on the same structure.", "The indices and the reflectance, at normal incidence, hold well below the gap and above the vibrations, and the polarisability is by Clausius and Mossotti's relation. A single permittivity is a mean over directions, and the single index and the reflectance follow from the mean electronic permittivity. The principal indices are listed lowest first, and the birefringence is their spread.", "Tensors have x along a and y in the plane of a and b, and a Born tensor is that of the atom at its site's listed position, with a row for each direction of the field. An element's sites are numbered in the structure's order.", "The listed frequencies are harmonic, at Γ and transverse, with each degenerate set given once. Stability away from Γ wasn't calculated.", "The remaining notes are on the crystal's structure and ground state.", "In our tests on oxides, the gap in r²SCAN with a U missed measured ones by 0.5 eV on average, and was about as often too wide as too narrow.", "r²SCAN+U can choose the wrong magnetic order, or give one to a crystal that really has none."], "caution": "Some of these results are doubtful; see the notes after them.", "values": {"static_permittivity": 10.9, "electronic_permittivity": 4.7, "ionic_permittivity": 6.19, "refractive_index": 2.17, "principal_refractive_indices": [1.971, 2.261, 2.261], "birefringence": 0.29, "reflectance_below_the_gap": 0.136, "electronic_polarisability_Å3_per_formula_unit": 10.4, "static_permittivity_tensor": [[10.8, 0, 0], [0, 10.8, 0], [0, 0, 11.1]], "electronic_permittivity_tensor": [[5.11, 0, 0], [0, 5.11, 0], [0, 0, 3.89]], "born_charges_e": [{"site": "Mn1", "mean": 2.32, "tensor": [[2.37, 0, 0], [0, 2.37, 0], [0, 0, 2.22]]}, {"site": "Mn2", "mean": 2.98, "tensor": [[2.09, 0, 0], [0, 4.53, -0.66], [0, -0.29, 2.34]]}, {"site": "O", "mean": -2.07, "tensor": [[-2.52, 0, 0], [0, -1.97, -0.16], [0, -0.16, -1.72]]}], "infrared_active_frequencies_cm-1": [124, 164, 188, 240, 286, 371, 390, 485, 586, 598], "permittivity_that_each_adds": [0.12, 0.22, 0.14, 0.53, 2.04, 0.14, 0.19, 2.28, 0.04, 0.48], "other_optical_frequencies_cm-1": [170, 178, 198, 220, 275, 289, 316, 361, 366, 379, 380, 460, 465, 475, 513, 560, 609, 629, 642], "highest_polar_longitudinal_frequency_cm-1": 705}, "measured": ["The measured highest Raman-active phonon that isn't an LO mode is 660 cm⁻¹, at room temperature, by Raman scattering, on a single crystal (Kim et al., arXiv:1107.2329, 2011).", "The measured refractive index is 2.15, for light polarised along c, for lithium light, by the immersion method, on a natural crystal (Larsen, 1921).", "The measured refractive index is 2.46, for light polarised in the basal plane, for lithium light, by the immersion method, on a natural crystal (Larsen, 1921).", "A measured frequency includes anharmonicity, which a harmonic one leaves out, and a mode that the measurement doesn't see can lie higher.", "An index that is measured with visible or near-infrared light lies above its long-wavelength limit, and the more so the nearer the light is to the gap.", "Measured: highest zone-centre phonon 660 cm⁻¹ (tetragonal spinel, single crystal, 300 K, Raman scattering).", "Measured: refractive index 2.46 (tetragonal, 293 K).", "Measured: refractive index 2.46.", "Measured: size of the birefringence 0.31 (hausmannite, at 589 nm)."], "structure": {"origin_choice": 2, "cell": {"a": 5.78, "c": 9.48}, "sites": [["Mn", "4a", 0, 0.75, 0.125], ["Mn", "8d", 0, 0, 0.5], ["O", "16h", 0, 0.0277, 0.258]], "relaxed_in": "r²SCAN+U (U = 1.7 eV on Mn)", "starting_structure": "a measured one from the Crystallography Open Database"}, "ground_state": {"method": "r²SCAN+U", "program": "dft", "energy_above_hull_meV_per_atom": 0, "magnetic_order": "antiferromagnetic"}, "notes_on_the_results": {"notes": ["Of the 6.19 that the ions add to the mean permittivity, 2.28 comes from the vibration at 485 cm⁻¹ (kinetic energy 67% O and 33% Mn), 2.04 from that at 286 cm⁻¹ (72% O and 28% Mn) and 0.53 from that at 240 cm⁻¹ (53% Mn and 47% O). The lowest vibration that adds 0.1 or more is at 124 cm⁻¹ (81% Mn and 19% O), and adds 0.12. The polar vibrations' mean frequency, weighted by what each adds and taken over inverse squares, is 302 cm⁻¹.", "The lowest optical vibration's kinetic energy is 81% Mn and 19% O, and the highest one's 100% O.", "Where the gap without exact exchange is narrow or closed, as it is here, HSE06's electronic permittivity can be far off.", "The structure's symmetry forbids piezoelectricity.", "For comparison, the crystal was relaxed again and calculated wholly in PBEsol, with a U of 3.9 eV on Mn. Its volume there is 0.2% larger. That gives a mean electronic permittivity of 5.70 and a static one of 11.7, with the lowest vibration at 121 cm⁻¹. That relaxation, and any run in PBEsol with phonons or Berry phases, count in this record's times, but not in its values.", "The remaining notes are on the crystal's structure and ground state.", "In its magnetic order, a distortion strains the crystal by up to 0.4% and shifts atoms by up to 0.02 Å, which is averaged out in the structure that is given."]}, "run_times": {"this_property": ["r²SCAN+U finite-difference Γ-point phonons with their ground state (14 atoms, 144 k-points, spin-polarised): 39 min on 16 vCPUs (Intel Xeon).", "r²SCAN+U single point with Berry-phase polarisation, 22 runs (14 atoms, 7×7×7 k-mesh, spin-polarised): 84 s to 4.1 min each on 16 vCPUs, summing to 58 min.", "HSE06 single point (14 atoms, 4×4×4 k-mesh, spin-polarised): 1.9 min on 16 vCPUs (AMD EPYC).", "HSE06 DFPT permittivity and Born charges with their ground state (14 atoms, 4×4×4 k-mesh, 4×4×4 k-mesh for the field's response in a reduced basis, 2×2×2 k-mesh for the exact exchange in that response, spin-polarised): 30 min on 32 vCPUs (AMD EPYC).", "PBEsol+U single point, 4 runs (14 atoms, spin-polarised): from 23 s (32 k-points, light settings) to 72 s (4×4×4 k-mesh) on 4 vCPUs (Intel Xeon), summing to 2.8 min.", "PBEsol+U single point (14 atoms, 245 k-points, spin-polarised): 56 s on 16 vCPUs (Intel Xeon).", "PBEsol+U search for the lowest filling of the orbitals, 2 runs (14 atoms, 16 k-points, spin-polarised, light settings): 7 to 14 s each on 4 vCPUs (Intel Xeon).", "PBEsol+U relaxation (14 atoms, 4×4×4 k-mesh, spin-polarised, 5 steps): 97 s on 16 vCPUs (Intel Xeon).", "PBEsol+U single point with band energies, 3 runs (14 atoms, 245 k-points, spin-polarised): from 38 s (bands at 73 k-points) to 80 s (bands at 137 k-points) on 16 vCPUs (Intel Xeon), summing to 2.9 min.", "PBEsol+U DFPT Γ-point phonons, permittivity and Born charges with their ground state (14 atoms, 144 k-points, 288-point k-mesh for the field's response in a reduced basis, spin-polarised): 16 min on 16 vCPUs (AMD EPYC).", "Together these used 48 vCPU-hours."]}}